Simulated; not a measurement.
{"formula": "C", "space_group": "Fd-3m", "property": "point defect", "of": {"defect": "Ge on C's site"}, "method": {"name": "DD-RSH-CAM supercell at one k-point, with the atoms relaxed from where r²SCAN left them after a search in PBEsol, and corrected for its size, with r²SCAN's changes of energy in a larger supercell of 280 atoms", "program": "VASP 6.6.1, with our DFT code for the band gap and the permittivities, and pydefect 0.10.1 for the correction", "known_error": "This sort of defect wasn't checked systematically, but donors' levels deeper than 0.1 eV were 0.4 eV from measured ones on average, and anion vacancies' 0.2 eV; those tests had no larger supercell and no relaxation in the hybrid. This method failed a later check on impurities of many sorts, though it would have passed without the cases in Ge. It missed 6 of 24 measured levels, and we allowed at most a fifth. With each missed one put at a band edge, it was off by 19% of the gap on average, and a guess of mid-gap by 28%. That leaves out 82 more, which it hadn't settled or hadn't been run for. Of the 17 in hosts other than Ge it missed 3, and was off by 14%, against that guess's 25%."}, "notes": ["The remaining notes are on the crystal's structure and ground state.", "A real form can lie above another if it is made at high pressure or temperature. DFT can also misrank two forms, as r²SCAN puts rutile above anatase, and hcp Co above bcc.", "The gap in r²SCAN is typically 20 to 30% too narrow, by our tests."], "caution": "Some of these results are doubtful; see the notes after them.", "structure": {"origin_choice": 2, "cell": {"a": 3.56}, "sites": [["C", "8a", 0.125, 0.125, 0.125]], "relaxed_in": "r²SCAN", "starting_structure": "a measured one from the Crystallography Open Database"}, "values": {"stable_charges": null, "transition_levels": null}, "ground_state": {"method": "r²SCAN", "program": "our DFT code", "energy_above_hull_meV_per_atom": 113, "magnetic_order": "none"}, "notes_on_the_results": {"notes": ["Charges from +2 to −2 were calculated, in a supercell of 128 atoms whose images lie 10.1 Å apart. There, at one mean-value k-point, away from Γ, VASP relaxed 14 defect structures with PBEsol, and then, with r²SCAN, the best at each charge that the defect held. A relaxation stops, often at its first step in the second functional, once it is predicted to gain under 4 meV more in the first or 8 meV in the second, and that gain is counted. One that runs out of steps may have up to 50 meV left. The size correction (after Kumagai and Oba) uses a static permittivity of 5.8.", "VASP then relaxed the perfect cell and two of the defect's structures in DD-RSH-CAM, on the same lattice. The perfect cell's atoms hardly moved. The valence-band top is the perfect cell's highest level, moved by r²SCAN's step from its k-point to the true top, and the gap of 5.6 eV is DD-RSH-CAM's by our DFT code. DD-RSH-CAM's share of exact exchange falls from 100% at short range to 17% at long range, which is the inverse of the crystal's electronic permittivity, and is half way between at 0.3 Å.", "With r²SCAN, VASP also relaxed the states that are stable or nearly so in a larger supercell, of 280 atoms whose images lie 12.8 Å apart, and corrected them likewise. That changed their energies by −0.22 eV at +1 and −0.20 eV at 0. DD-RSH-CAM wasn't run in that cell, and its energies at those charges are given the same changes.", "Its levels in DD-RSH-CAM aren't settled, since at a charge of +1 a carrier has a wide orbital, which in so small a cell gains up to 0.3 eV too much by exchange with itself.", "Counting from the valence-band top, the study from r²SCAN's energies, in HSE06's gap of 5.3 eV, has no level in the gap.", "These further numbers aren't settled. By DD-RSH-CAM's own states, at +1 and 0, (+1/0) lies 0.08 eV above the valence-band top. The energy of so spread a hole depends on the cell. At its one k-point, the perfect crystal's highest filled level lies 0.24 eV below the valence-band top, and the hole gains up to 0.34 eV by exchange with itself.", "The functionals r²SCAN and HSE06 agree that this defect stays neutral, with no donor or acceptor level. The defect has no settled list of charges in DD-RSH-CAM. These results aren't independent: each hybrid starts from r²SCAN's structures and spins and tries no other charge, and r²SCAN takes HSE06's band edges.", "Across a series of dopants on C's site in this crystal, r²SCAN, HSE06 and DD-RSH-CAM agree on the trend of the levels that all three give as values. Among 16 dopants, 226 pairs of those levels have the same charges and lie at least 5% of the gap apart in some functional, and all three put 226 of these pairs in the same order. That leaves out any level that one of them doesn't settle, on which they may agree less. On whether a dopant can turn positive, negative, both or neither anywhere in the gap, they agree for 14 of the 15 whose stable charges all three give.", "The remaining notes are on the crystal's structure and ground state.", "Another structure of this formula, a measured one (COD 1200018) in space group R-3m, whose strongest bonds, judged by their lengths, form layers, lies 113 meV per atom below the crystal."]}, "run_times": {"this_property": ["Our DFT code, r²SCAN DFPT permittivity and Born charges with their ground state (2 atoms, 9×9×9 k-mesh, further k-points of its own for the field's response): 3 s on 4 vCPUs (Intel Xeon 6975P-C).", "Our DFT code, RPA@r²SCAN dielectric matrix at one q-point with its ground state (2 atoms, 3×3×3 k-mesh, 101 empty bands, 150 eV screening cutoff): 1 s on 4 vCPUs (AMD EPYC).", "Our DFT code, DD-RSH-CAM single point (2 atoms, 432 k-points): 1 s on 16 vCPUs (AMD EPYC).", "Our DFT code, DD-RSH-CAM's screened stand-in single point with band energies (2 atoms, 432 k-points, bands at 2 k-points): 2 s on 16 vCPUs (AMD EPYC).", "Our DFT code, r²SCAN single point (2 atoms, 9×9×9 k-mesh): 3 s on 4 vCPUs (AMD EPYC).", "Our DFT code, HSE06 single point with band energies (2 atoms, 432 k-points, bands at 2 k-points): 3 s on 16 vCPUs (Intel Xeon).", "Our DFT code, r²SCAN single point with band energies (2 atoms, 12×12×12 k-mesh, bands at 4 k-points): 2 s on 4 vCPUs (AMD EPYC).", "Our DFT code, r²SCAN DFPT Γ-point phonons, permittivity and Born charges with their ground state (2 atoms, 9×9×9 k-mesh, further k-points of its own for the field's response): 4 s on 4 vCPUs (AMD EPYC).", "pydefect, finite-size charge corrections, 14 runs: 1 to 3 s each on 4 vCPUs (AMD EPYC), summing to 29 s.", "Its runs, timed or not, include those on the perfect crystal, and the semilocal search for the defect's structures."]}}